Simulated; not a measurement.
{"step": "N2O* → NO* + N*", "covered_by": "PhMe*, 2 in the cell, or 1.1 a nm²", "abbreviations": {"PhMe": "toluene, C7H8"}, "face": "Mo(110)", "about": "Part of a network of reactions for the thermal atomic layer deposition of Mo on itself. The slab was cut from the crystal at rev-vdW-DF2's lattice (a = 3.149 Å), and is 6.7 Å thick, with its lowest 50% of atoms held. In rev-vdW-DF2's tests of this slab with Cl, CO and an adatom, a finer k-mesh than the energies' moved an energy of adsorption by up to 0.03 eV (1.5%), a wider cell (where the site was the same) by 0.02 eV (0.8%), and more held layers by 0.02 eV (0.9%), where the percentages are of those energies' mean size. ", "method": "Plane-wave PAW DFT in our DFT code. rev-vdW-DF2 made the structures and vibrations, from starts that learned potentials proposed, and r²SCAN+rVV10, optB88-vdW and RPBE are single points on those structures. optB88-vdW is close kin to rev-vdW-DF2, so their agreement shows little. RPBE has no dispersion, so it binds large fragments too weakly, to the slab and to each other. A star marks what is adsorbed. Energies are electronic, with no zero-point energy unless they say so. PET-MAD ran with D3 dispersion. The slab is Mo100, with its lowest 50 atoms held, in a cell of 1.75 nm² by 25 Å, with a dipole correction. Its k-mesh is 2×2 shifted for structures and 3×3 for energies, which are extrapolated from a Gaussian smearing of 0.2 eV. Each energy had a search for lower electronic states. rev-vdW-DF2's also tested for a magnet, and the other methods have spin only where it found one. In a bond or a structure the slab's atoms are marked (s) and the layer's (l), and z is from the slab's highest atom under the layer alone. Atoms count as bonded within 1.22 times the sum of their covalent radii plus 0.1 Å, and hollows of different stacking aren't told apart. Wavenumbers are with the slab held still, so by the reduced mass the stretch of a bond to one of its atoms is too low, by up to about half where that atom is much the lighter. The layer is held still too, so the stretch of a heavy atom's bond to one of its light atoms can be several times too low. The layer's copies are spectators, and whatever the equation names is added to them. Every structure has that same count, which stay whole on the slab but are arranged anew, and its energy is taken against the layer alone, as its own search arranged it, which needn't be the lowest way. What is added can squeeze the spectators into the rest of a small cell, which can cost more than on a wide face at this coverage. Only a metal atom that is added, bare or in a complex, may bond to spectators, and not if one of its ligands is their like. Any other bond to one counts as another species, and so as another step. Whether such a layer would form, or last at a process's temperature, isn't tested here. Each reactant and product is at its lowest found, in a cell of its own with the whole layer. But N2O* was sought by landing the free molecule, so a lower form may lie behind a barrier. A path may pass through such a form, and the values still count from the given one.", "the_layer_alone_in_rev-vdW-DF2": {"copies_by_their_bonds": {"C to 1 Mo (×3); C to 2 Mo (×2); C to 3 Mo": 2}}, "search": "The learned potential PET-MAD began 18 scans and 40 guesses with the bonds half made, tried tops in 64 further arrangements of the spectators, and refined the lowest. DFT tried 4 of its lowest paths, and a lower one may exist. Moves between sites, of the spectators too, are taken to be faster than the step.", "known_errors": ["Against 15 barriers of small molecules on Ru, Rh, Ir and NiAl, derived from measurements (three are those of functionals that match molecular beams, one of them RPBE), the mean absolute error was 0.41 eV (46% of the mean size) in rev-vdW-DF2, 0.50 (55%) in r²SCAN+rVV10, 0.35 (39%) in optB88-vdW and 0.16 (18%) in RPBE. On average rev-vdW-DF2 put the 7 from the gas 0.56 eV (77%) too low, the 5 splittings on the surface 0.29 eV (31%) too low and the 3 recombinations 0.28 eV (22%) too high. In rev-vdW-DF2, 29 differences between them of over 0.2 eV (0.87 on average) were 58% off, and 86% had the right sign. So rev-vdW-DF2 missed our pass mark (0.2 eV and 25%, with differences under 50% off and 85% right in sign). RPBE met it. Trends between faces are barely tested. No measured case had a halogen, a precursor or a large ligand, or was on Mo or a silicide.", "That check is of clean faces. Among spectators only two values were checked, water's binding among O on Ru and CO's barrier to burning among O on Rh (with 0.44 of a layer, against the measured 0.5), and the mean absolute error was 0.18 eV (20% of the mean size) in rev-vdW-DF2, 0.33 (37%) in r²SCAN+rVV10, 0.18 (21%) in optB88-vdW and 0.27 (30%) in RPBE. These are too few for a pass.", "A lower arrangement may exist. A fragment that is no step's reactant has seldom had such a start.", "Of 161 random states and tops on covered faces, a search twice as long from another seed found one lower by over 0.1 eV for 29 (18%), by 1.12 eV at most, and only a higher one for 25. It found one for 1 of the 2 that had none.", "In 14 random cases with no spin in the narrower cells, VASP's r²SCAN+rVV10 gave the saddles' heights over their two ends within 0.008 eV of this program's on average (1.0% of their mean size), and 0.04 eV at worst."], "outcome": "The top is a saddle that was converged on DFT's forces, with a negative curvature along its mode. DFT relaxations from its two sides gave the structures before and after it. Those could stop at 0.05 eV/Å, so either may be a shelf and no true minimum.", "top_above_the_reactants_eV": {"covered": {"rev-vdW-DF2": -0.06, "r²SCAN+rVV10": -0.05, "optB88-vdW": -0.06, "RPBE": 0.01, "range": "0.07 eV, of values near zero (0.01 eV without RPBE)"}}, "top_above_the_free_molecule_eV": {"covered": {"rev-vdW-DF2": -2.45, "r²SCAN+rVV10": -2.64, "optB88-vdW": -2.45, "RPBE": -1.51, "range": "1.13 eV, 50% of their mean size (0.19 eV without RPBE)", "signs": "agree"}}, "top_above_the_products_eV": {"covered": {"rev-vdW-DF2": 2.58, "r²SCAN+rVV10": 2.8, "optB88-vdW": 2.65, "RPBE": 2.31, "range": "0.49 eV, 19% of their mean size (0.22 eV without RPBE)"}}, "reaction_energy_eV": {"covered": {"rev-vdW-DF2": -2.64, "r²SCAN+rVV10": -2.85, "optB88-vdW": -2.71, "RPBE": -2.3, "range": "0.55 eV, 21% of their mean size (0.21 eV without RPBE)", "signs": "agree"}}, "entrance": "PET-MAD pressed the molecule through the layer onto the slab and lifted it off in several ways, and DFT relaxed only the highest point of the lowest one or two, with the height of its centre held and springs that keep its bonds from stretching far, which can raise it. A point whose layer then moved by over 0.8 Å is passed over, so the easiest way in may be lower. It lay 5.7 Å from the slab, and at -0.13 eV against the free molecule in rev-vdW-DF2. So no clear barrier over the gas was seen, but the potential may hide one further in. The layer moved by up to 0.3 Å in that relaxation, so a point further in may lie higher.", "rates": {"about": "By transition-state theory, at kT/h over the highest in free energy of the top and the two sides, with no tunnelling, diffusion or count of equivalent paths. Where two fragments meet, a constant is per site, and is to be multiplied by both coverages. The adsorbate's atoms vibrate harmonically on a rigid slab, with imaginary modes and those under 50 cm⁻¹ raised to that, which understates the entropy of what is loosely bound. They leave out the layer's own vibrations and the entropy of its arrangements.", "°C": [200, 300, 400], "forward": {"rev-vdW-DF2_zero_point_change_to_the_top_eV": -0.02, "rev-vdW-DF2_prefactor_over_the_top_at_300_°C_per_s": "5.4e+12", "log10_rate_constant_per_s": {"rev-vdW-DF2": [13.0, 13.1, 13.1], "r²SCAN+rVV10": [13.0, 13.1, 13.1], "optB88-vdW": [13.0, 13.1, 13.1], "RPBE": [12.8, 12.8, 12.8], "range": [0.2, 0.3, 0.3], "range_without_RPBE": [0.0, 0.0, 0.0]}}, "backward": {"rev-vdW-DF2_zero_point_change_to_the_top_eV": 0.01, "rev-vdW-DF2_prefactor_over_the_top_at_300_°C_per_s": "2.1e+13", "log10_rate_constant_per_s": {"rev-vdW-DF2": [-14.9, -9.8, -6.3], "r²SCAN+rVV10": [-17.1, -11.7, -7.8], "optB88-vdW": [-15.6, -10.4, -6.8], "RPBE": [-11.4, -7.0, -4.0], "range": [5.7, 4.7, 3.8], "range_without_RPBE": [2.2, 1.9, 1.5]}}, "from_the_gas": {"about": "Of an ideal gas that is trapped at every collision, and then either leaves or takes this step, on 15 sites a nm². It assumes a free way to where the path begins, which may be a ready hole in the layer, so the real chance may be orders of magnitude lower.", "collisions_per_site_and_s_at_10_Pa": [12000.0, 11000.0, 10000.0], "log10_chance_per_collision_if_the_way_in_is_free": {"rev-vdW-DF2": [0.0, 0.0, 0.0], "r²SCAN+rVV10": [0.0, 0.0, 0.0], "optB88-vdW": [0.0, 0.0, 0.0], "RPBE": [0.0, 0.0, 0.0], "range": [0.0, 0.0, 0.0], "range_without_RPBE": [0.0, 0.0, 0.0]}}}, "in_rev-vdW-DF2": {"apart": {"N2O*": "N to 3 Mo (×2)", "N*": "N to 3 Mo", "NO*": "N to 3 Mo; O to 2 Mo"}, "along_the_path": {"before": {"eV_against_the_top_on_the_structures_mesh": 0.0, "parting_N1–N2_Å": 1.49, "bonded": "N to 3 Mo (×2)"}, "top": {"eV_against_the_top_on_the_structures_mesh": 0.0, "parting_N1–N2_Å": 1.56, "bonded": "N to 3 Mo (×2)"}, "after": {"eV_against_the_top_on_the_structures_mesh": -2.06, "parting_N1–N2_Å": 2.79, "bonded": "N to 3 Mo (×2); O to 1 Mo"}}, "at_the_top": {"bonds_to_the_slab_Å": {"N1–Mo(s)": [2.05, 2.09, 2.1], "N2–Mo(s)": [2.12, 2.37, 2.6]}, "own_bonds_Å": {"N1–N2": 1.56, "N2–O3": 1.23}, "bader_charge_e": -1.51, "bader_charges_e": {"N1": -0.94, "N2": -0.09, "O3": -0.48}, "work_function_eV": {"the_layer_alone": 3.99, "with_it": 4.21}, "wavenumbers_cm-1": "141i 62 189 244 376 406 417 637 1338", "to_the_nearest_spectators_Å": ["O3–H(l) 2.72", "N1–H(l) 4.63"], "structure_Å": "N1 0.00 0.00 1.10; N2 1.33 -0.69 1.57; O3 1.61 -0.66 2.77; Mo(s) -0.46 -1.60 -0.09; Mo(s) -1.41 1.04 -0.07; Mo(s) 1.38 1.00 -0.10; Mo(s) 2.30 -1.63 -0.05; H(l) 4.17 -1.57 2.61; H(l) -2.57 3.71 2.16"}}, "notes": ["Some of the clean face's values are from a cell of another width.", "The clean face's top is no saddle.", "Where a top lies below the reactants or the products, the barrier is only the rise to the higher of those."], "doubts": ["Some of these results are doubtful; see the notes after them."], "notes_on_the_results": {"doubts": ["In rev-vdW-DF2 2 of 3 starts of N2O* didn't stay as they were. The lowest of those became N2* + O*, 2.55 eV below the given state, which may be short-lived.", "On PET-MAD 15 of 56 starts of N2O* broke up, so it may split where it reaches the slab, as most of those starts put it in a ready hole in the layer. Its state is only the lowest that stayed whole."]}, "run_times": ["a search for a fragment's layers with the learned potential PET-MAD (175 atoms): 1,630 s on 16 vCPUs (AMD EPYC).", "anneals by molecular dynamics, and relaxations with a learned potential, and not DFT (130 atoms): 56 s on one shared H100.", "relaxations with a learned potential, and not DFT (130 atoms): 2 s on one shared H100.", "rev-vdW-DF2 relaxation of a slab in our DFT code, 4 runs (130 atoms): 280 to 447 s each on 16 vCPUs (AMD EPYC).", "rev-vdW-DF2 single point on a slab in our DFT code, with a search for lower electronic states, 3 runs (130 to 133 atoms): 67 to 1,387 s each on 16 vCPUs (AMD EPYC, Intel Xeon).", "a search for a fragment's poses with the learned potential PET-MAD (103 atoms): 1,418 s on 16 vCPUs (Intel Xeon).", "a search for a step's saddles with the learned potential PET-MAD, 2 runs (103 to 133 atoms): 1,305 to 2,126 s each on 16 vCPUs (AMD EPYC).", "a search for a fragment's poses among spectators with the learned potential PET-MAD (133 atoms): 1,112 s on 16 vCPUs (AMD EPYC).", "rev-vdW-DF2 search for a saddle and its ends in our DFT code, with the learned potential PET-MAD choosing the steps (133 atoms): 6,716 s on 16 vCPUs (Intel Xeon).", "r²SCAN+rVV10 single point on a slab in our DFT code, with a search for lower electronic states, 2 runs (130 to 133 atoms): 367 to 782 s each on 16 vCPUs (AMD EPYC, Intel Xeon).", "optB88-vdW single point on a slab in our DFT code, with a search for lower electronic states, 2 runs (130 to 133 atoms): 108 to 257 s each on 16 vCPUs (AMD EPYC, Intel Xeon).", "RPBE single point on a slab in our DFT code, with a search for lower electronic states, 2 runs (130 to 133 atoms): 120 to 134 s each on 16 vCPUs (Intel Xeon).", "rev-vdW-DF2 force constants of an adsorbate by finite differences in our DFT code (133 atoms): 2,050 s on 16 vCPUs (Intel Xeon)."]}